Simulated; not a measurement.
{"formula": "Ca3Mg4Zn4", "space_group": "Immm", "property": "orbital make-up of the electronic states", "method": {"name": "r²SCAN, with Löwdin's projections of the states", "program": "our DFT code", "known_error": "In our tests on 61 crystals, our DFT code and VASP agreed within 0.05 eV on a centre and 1 point on a share nine times in ten, but another choice of orbitals often changes a share by 10 to 60% of itself, and typically moves a centre by 0.1 eV, or by 0.3 for an early metal's d and 0.7 for a metal's p."}, "notes": ["Our DFT code projects the states on free atoms' orbitals, made orthogonal by Löwdin's method, and our own script averages over energy, so counts and shares are approximate.", "A shell's centre is the mean energy of the middle 80% of its filled states, over all its element's atoms, and its marks are the means around their 10% and 90% points. Its count includes its share of the bonds, so a formally empty shell has one too.", "In our tests against measurement (in arXiv:1505.05245 and arXiv:2007.11150), r²SCAN put the d states of Zn and Cd 1.6 to 3.2 eV too high.", "Energies are from the Fermi level, and states are counted down to −17 eV. A shell may have gaps between its marks, so its centre is a mean and needn't be a level. Weight in a distant band can pull a mark far out, and the centre too.", "Densities of states are of both spins, and are converged to about 5%, except beside narrow peaks and in dips. Those at the Fermi level are averaged over about 0.1 eV, so beside a steep edge they take in its tail.", "The empty d shell of Ca is projected on for the shares, and not for the counts.", "The d shell of Ca is wide enough to take in part of the neighbours' states, so its weight at the Fermi level can be too high."], "caution": "Some of these results are doubtful; see the notes after them.", "structure": {"cell": {"a": 4.403, "b": 7.856, "c": 15.039}, "sites": [["Ca", "2a", 0, 0, 0], ["Ca", "4j", 0.5, 0, 0.3777], ["Mg", "8l", 0, 0.3077, 0.3263], ["Zn", "4h", 0, 0.1694, 0.5], ["Zn", "4i", 0, 0, 0.2241]], "relaxed_in": "r²SCAN", "starting_structure": "a calculated one from the Alexandria database"}, "values": {"filled_shells": {"Zn 3d": {"electrons_per_atom": 10.0, "centre_eV": -7.37, "lower_mark_eV": -7.5, "upper_mark_eV": -7.2}}, "states_at_the_fermi_level_per_eV_per_atom": 0.61, "mean_states_per_eV_per_atom_in_ranges_from_the_fermi_level": {"−1.5 to 0 eV": 0.46, "−0.3 to 0 eV": 0.57, "0 to 0.3 eV": 0.66, "0 to 1.5 eV": 0.47}, "shares_at_the_fermi_level_percent": {"Ca 3d": 34, "the rest": 65}, "states_at_the_fermi_level_per_eV_per_atom_of_its_element": {"Ca 3d": 0.76, "Zn 3d": 0.005}}, "ground_state": {"method": "r²SCAN", "program": "our DFT code", "energy_above_hull_meV_per_atom": 44, "magnetic_order": "none"}, "notes_on_the_results": {"notes": ["Within 1.5 eV of the Fermi level the density of states, per eV and atom and averaged over about 0.1 eV, is highest (0.67) at +0.15 eV. It stays above half of that from −1.28 to +1.13 eV. Within 1.5 eV of the Fermi level it is lowest (0.27) at +1.30 eV.", "The rest of the states lies in shells that aren't named, such as most elements' outer s, or in no orbital, as between the atoms. At the Fermi level it is so large that the named shells are a poor description. Most metals' empty p shells aren't projected on, so their neighbours' counts and shares take in part of that weight."]}, "run_times": {"this_property": ["Our DFT code, r²SCAN single point with density of states, 2 runs (11 atoms, 9×9×9 k-mesh, 16×16×16 k-mesh for the density of states): 86 to 95 s each on 16 vCPUs (Intel Xeon).", "Of these, the runs added for the analysis of the shells (methods run: r²SCAN) used 25 vCPU-minutes.", "Of these, the runs added for the analysis of the Fermi level (methods run: r²SCAN) used 23 vCPU-minutes.", "A calculation may also rest on runs that weren't added for it."]}}